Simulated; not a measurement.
{"property": "how strain changes a point defect's energies", "host": "zinc-blende CdTe", "formula": "CdTe", "defect": "Rh on a site of Cd", "symbol": "Rh_Cd", "method": "Plane-wave PAW DFT, in a supercell of 256 sites with one k-point away from Γ, Gaussian smearing of 0.01 eV and no symmetry, at 0 K and without vibrations, dispersion or spin–orbit coupling. Each charge starts from its own lowest site, structure and spin, which a search of many sites, rebonded shapes and random moves had found in r²SCAN and HSE06, without strain. Other low shapes or spins were tried again here, and any that came lower was taken. HSE06 relaxed the atoms to 0.005 eV/Å without strain, and to 0.01 at each strain of the series. DD-r²SCAN and r²SCAN each moved the atoms again, without strain. Each method has its own lattice and elastic constants, and its cutoff's middle is 390 eV in HSE06, 450 eV in DD-r²SCAN and 450 eV in r²SCAN. DD-r²SCAN is a dielectric-dependent global hybrid on r²SCAN, whose 13.3% of exact exchange is the inverse of r²SCAN's optical permittivity. Each relaxed cell was searched for lower electronic states, with an open shell's net spin held. A strained one starts from the unstrained structure and magnetic order, so another form may come lower under strain. Dipoles come from the stress less the perfect supercell's, averaged over the defect's own symmetry. Charged formation energies have Kumagai and Oba's correction, with r²SCAN's static permittivity and its slope in the strain. Their dipoles take the band edge's own slope, in place of the program's estimated offset.", "known_error": "Against measurements, and as a share of their mean size, HSE06 missed the volumes of 12 dopants in Si, Ge, GaAs and diamond by 20% on average, the pressure shifts of 16 levels in Si, Ge, GaAs and InP by 19%, and the traceless dipoles of 6 defects in Si and diamond by 26%, with every clear sign right. Most of those levels' shifts are largely the band's own. No other host was checked, and so no oxide or nitride.", "definitions": "Strain and stress are positive in tension. The conventional cell's a lies along x and its b in the plane of x and y, and tensors are listed as xx, yy, zz, yz, xz and xy. The elastic dipole is minus the formation energy's slope in the strain, with the atoms' chemical potentials fixed. The relaxation volume is that energy's slope in the pressure, where 1 Å³ is 6.24 meV/GPa. It's the crystal's change of volume at a fixed number of sites. An atom's listed neighbours are only its nearest, and may leave out bonds that are over about a tenth longer. A charged defect's values depend on where its electrons go, and have the Fermi level tied to the valence band's top unless they name the conduction band. Where a strain splits either edge, dipoles and slopes take its mean, while the series takes the highest valence state and the lowest conduction one. Under biaxial strain the crystal is a film on the named plane with a free face, and under uniaxial stress a bar along the named direction with free sides, both by linear elasticity. Slopes are for the printed orientation under each equivalent plane or direction. The series takes at each sign the one that lowers the energy most, as if the defect could turn. Each charge is oriented and turned by itself, so the difference of two charges' printed slopes needn't be a level's.", "notes": ["At the charge +1: Another spin lay close in the search, so the spin is uncertain.", "In HSE06 a first series tipped the charge -1 into a form that is 0.01 eV lower even without strain, and all its values are for that form."], "host_crystal": {"space_group": "F-43m", "a_b_c_Å": {"HSE06": [6.564, 6.564, 6.564], "DD-r²SCAN": [6.542, 6.542, 6.542], "r²SCAN": [6.557, 6.557, 6.557]}, "volume_per_atom_Å3": {"HSE06": 35.35, "DD-r²SCAN": 34.99, "r²SCAN": 35.25}, "bulk_modulus_GPa": {"HSE06": 40, "DD-r²SCAN": 42, "r²SCAN": 40}, "elastic_constants_in_HSE06_GPa": {"C11": 52, "C12": 33, "C44": 20}, "band_gap_eV": {"HSE06": 1.5, "DD-r²SCAN": 1.83, "r²SCAN": 1.17}, "gap_under_pressure_meV_per_GPa": {"HSE06": 86.0, "DD-r²SCAN": 83.7, "r²SCAN": 79.7}, "dipole_to_add_per_unit_charge_for_the_conduction_band_in_HSE06_eV": [3.4, 3.4, 3.4, 0.0, 0.0, 0.0]}, "states": [{"charge": 1, "net_spin_μB": 2, "structure_in_HSE06": {"point_group_within_0.04_Å": "-42m", "in_words": "One Rh has 4 Te at 2.62 Å, and lies on a site of Cd, which in the perfect crystal has 4 neighbours at a mean 2.84 Å. The largest moments, in μB, are 1.20 on Rh, 0.13 on Te, 0.13 on Te and 0.13 on Te.", "nearest_atoms_Å": ["Rh 0.00 0.00 0.00", "Te 1.56 1.41 -1.55", "Te 1.56 -1.41 1.56", "Te -1.55 1.41 1.56", "Te -1.56 -1.41 -1.56"]}, "Bader_charges_and_volumes_in_HSE06": "Rh +0.04 e and 24.5 Å³; the perfect host's Cd +0.63 e and 24.9 Å³; the perfect host's Te -0.63 e and 45.7 Å³", "elastic_dipole_eV": {"HSE06": [-2.4, -5.7, -2.4, 0.0, 0.0, 0.0], "DD-r²SCAN": [-2.5, -5.7, -2.5, 0.0, 0.0, 0.0], "r²SCAN": [-2.7, -5.7, -2.7, 0.0, 0.0, 0.0]}, "relaxation_volume_Å3": {"HSE06": -14.1, "DD-r²SCAN": -13.6, "r²SCAN": -14.8}, "relaxation_volume_with_the_Fermi_level_at_the_conduction_band_Å3": {"HSE06": -0.4, "DD-r²SCAN": -0.2, "r²SCAN": -2.1}, "slopes_of_the_formation_energy": {"meV_per_%_of_biaxial_strain": {"(0 0 1), (1 0 0)": {"HSE06": 50, "DD-r²SCAN": 49, "r²SCAN": 48}, "(0 1 0)": {"HSE06": -26, "DD-r²SCAN": -27, "r²SCAN": -22}}, "meV_per_%_of_strain_under_uniaxial_stress": {"[1 1 0], [1 -1 0], [0 1 1], [0 1 -1]": {"HSE06": 25, "DD-r²SCAN": 24, "r²SCAN": 24}, "[1 0 -1], [1 0 1]": {"HSE06": -13, "DD-r²SCAN": -14, "r²SCAN": -11}}}}, {"charge": 0, "net_spin_μB": 3, "structure_in_HSE06": {"point_group_within_0.04_Å": "-43m", "in_words": "One Rh has 4 Te at 2.68 Å, and lies on a site of Cd, which in the perfect crystal has 4 neighbours at a mean 2.84 Å. The largest moments, in μB, are 1.85 on Rh, 0.18 on Te, 0.18 on Te and 0.18 on Te.", "nearest_atoms_Å": ["Rh 0.00 0.00 0.00", "Te -1.55 -1.55 -1.55", "Te 1.55 1.55 -1.55", "Te 1.55 -1.55 1.55", "Te -1.55 1.55 1.55"]}, "Bader_charges_and_volumes_in_HSE06": "Rh +0.17 e and 25.2 Å³", "elastic_dipole_eV": {"HSE06": [-3.6, -3.6, -3.6, 0.0, 0.0, 0.0], "DD-r²SCAN": [-3.6, -3.6, -3.6, 0.0, 0.0, 0.0], "r²SCAN": [-3.9, -3.9, -3.9, 0.0, 0.0, 0.0]}, "relaxation_volume_Å3": {"HSE06": -14.7, "DD-r²SCAN": -13.9, "r²SCAN": -15.6}, "slopes_of_the_formation_energy": {"meV_per_%_of_biaxial_strain": {"(0 0 1), (0 1 0), (1 0 0)": {"HSE06": 25, "DD-r²SCAN": 24, "r²SCAN": 26}}, "meV_per_%_of_strain_under_uniaxial_stress": {"[1 1 0], [1 -1 0], [1 0 -1], [0 1 1], [0 1 -1], [1 0 1]": {"HSE06": 13, "DD-r²SCAN": 12, "r²SCAN": 13}}}}, {"charge": -1, "net_spin_μB": 2, "structure_in_HSE06": {"point_group_within_0.04_Å": "mm2", "in_words": "One Rh has 4 Te at 2.68 to 2.72 Å, and lies 0.25 Å from a site of Cd, which in the perfect crystal has 4 neighbours at a mean 2.84 Å. The largest moments, in μB, are 1.49 on Rh.", "nearest_atoms_Å": ["Rh 0.00 0.00 0.00", "Te -1.67 -1.67 -1.26", "Te 1.67 1.67 -1.26", "Te 1.48 -1.48 1.72", "Te -1.48 1.48 1.72"]}, "Bader_charges_and_volumes_in_HSE06": "Rh +0.03 e and 26.3 Å³", "elastic_dipole_eV": {"HSE06": [-3.9, -3.9, -5.5, 0.0, 0.0, 1.9], "DD-r²SCAN": [-4.0, -4.0, -5.6, 0.0, 0.0, 1.9], "r²SCAN": [-4.3, -4.3, -5.9, 0.0, 0.0, 2.0]}, "relaxation_volume_Å3": {"HSE06": -17.9, "DD-r²SCAN": -17.3, "r²SCAN": -19.2}, "relaxation_volume_with_the_Fermi_level_at_the_conduction_band_Å3": {"HSE06": -31.7, "DD-r²SCAN": -30.7, "r²SCAN": -32.0}, "slopes_of_the_formation_energy": {"meV_per_%_of_biaxial_strain": {"(0 0 1)": {"HSE06": 7, "DD-r²SCAN": 5, "r²SCAN": 6}, "(0 1 0), (1 0 0)": {"HSE06": 43, "DD-r²SCAN": 42, "r²SCAN": 44}}, "meV_per_%_of_strain_under_uniaxial_stress": {"[1 1 0]": {"HSE06": -16, "DD-r²SCAN": -17, "r²SCAN": -16}, "[1 -1 0]": {"HSE06": 23, "DD-r²SCAN": 22, "r²SCAN": 23}, "[1 0 -1], [0 1 1], [0 1 -1], [1 0 1]": {"HSE06": 21, "DD-r²SCAN": 21, "r²SCAN": 22}}}}], "levels": [{"transition": "(+1/0)", "above_the_valence_band_eV": {"HSE06": 0.08, "DD-r²SCAN": 0.16, "r²SCAN": 0.08}, "growth_of_its_distance_from_the_valence_band_meV_per_GPa": {"HSE06": -3, "DD-r²SCAN": -2, "r²SCAN": -4}, "growth_of_its_distance_from_the_conduction_band_meV_per_GPa": {"HSE06": 89, "DD-r²SCAN": 86, "r²SCAN": 84}}, {"transition": "(0/-1)", "above_the_valence_band_eV": {"HSE06": 1.24, "DD-r²SCAN": 1.38, "r²SCAN": 1.09}, "growth_of_its_distance_from_the_valence_band_meV_per_GPa": {"HSE06": -20, "DD-r²SCAN": -21, "r²SCAN": -23}, "growth_of_its_distance_from_the_conduction_band_meV_per_GPa": {"HSE06": 106, "DD-r²SCAN": 105, "r²SCAN": 102}}], "agreement_of_the_methods": "Each of the defect's volumes and slopes has 3 methods. Of the 19 that aren't close to zero, they agree on every sign, and their range is a median 6% of the largest size. They agree on the order of the charges' volumes.", "series_in_HSE06": {"hydrostatic_pressure": {"volume_change_%": [-1.5, 0.0, 1.5], "pressure_GPa": [0.61, 0.0, -0.57], "band_gap_eV": [1.552, 1.501, 1.45], "charge_+1": {"change_in_formation_energy_meV": [-54, 0, 51], "the_same_at_the_conduction_band_meV": [-2, 0, 0], "mean_distance_from_Rh_to_its_4_nearest_Te_Å": [2.606, 2.616, 2.626]}, "charge_0": {"change_in_formation_energy_meV": [-55, 0, 53], "mean_distance_from_Rh_to_its_4_nearest_Te_Å": [2.67, 2.683, 2.697]}, "charge_-1": {"change_in_formation_energy_meV": [-69, 0, 64], "mean_distance_from_Rh_to_its_4_nearest_Te_Å": [2.684, 2.699, 2.714]}, "(+1/0)_above_the_valence_band_eV": [0.077, 0.079, 0.081], "(0/-1)_above_the_valence_band_eV": [1.222, 1.236, 1.246]}, "biaxial_strain_on_(0 0 1)_unless_another_is_named": {"strain_%": [-2.0, -1.0, 0.0, 1.0, 2.0], "stress_GPa": [-0.88, -0.43, 0.0, 0.41, 0.79], "volume_change_per_unit_strain": 0.7, "band_gap_eV": [1.487, 1.497, 1.501, 1.427, 1.356], "rise_of_the_valence_top_beyond_its_mean_slope_meV": [56, 27, 0, 48, 92], "what_spin–orbit_coupling_would_add_to_that_rise_meV": [2, 1, 0, -23, -43], "charge_+1": {"plane": ["(0 0 1)", "(0 0 1)", null, "(0 1 0)", "(0 1 0)"], "change_in_formation_energy_meV": [-49, -24, 0, 24, 45], "the_same_at_the_conduction_band_meV": [-63, -28, 0, -50, -100], "mean_distance_from_Rh_to_its_4_nearest_Te_Å": [2.607, 2.611, 2.616, 2.62, 2.624]}, "charge_0": {"change_in_formation_energy_meV": [-51, -25, 0, 26, 52], "mean_distance_from_Rh_to_its_4_nearest_Te_Å": [2.672, 2.677, 2.683, 2.69, 2.696]}, "charge_-1": {"plane": ["(0 1 0)", "(0 1 0)", null, "(0 0 1)", "(0 0 1)"], "change_in_formation_energy_meV": [-149, -72, 0, -41, -77], "mean_distance_from_Rh_to_its_4_nearest_Te_Å": [2.684, 2.691, 2.699, 2.705, 2.711]}, "(+1/0)_above_the_valence_band_eV": [0.077, 0.077, 0.079, 0.08, 0.085], "(0/-1)_above_the_valence_band_eV": [1.138, 1.19, 1.236, 1.169, 1.108]}, "uniaxial_stress_along_[1 1 0]_unless_another_is_named": {"strain_%": [-1.0, 0.0, 1.0], "stress_GPa": [-0.42, 0.0, 0.41], "volume_change_per_unit_strain": 0.35, "band_gap_eV": [1.472, 1.501, 1.464], "rise_of_the_valence_top_beyond_its_mean_slope_meV": [40, 0, 24], "what_spin–orbit_coupling_would_add_to_that_rise_meV": [-18, 0, -5], "charge_+1": {"direction": ["[1 1 0]", null, "[1 0 -1]"], "change_in_formation_energy_meV": [6, 0, 11], "the_same_at_the_conduction_band_meV": [-23, 0, -25], "mean_distance_from_Rh_to_its_4_nearest_Te_Å": [2.615, 2.616, 2.618]}, "charge_0": {"change_in_formation_energy_meV": [-13, 0, 13], "mean_distance_from_Rh_to_its_4_nearest_Te_Å": [2.68, 2.683, 2.686]}, "charge_-1": {"direction": ["[1 -1 0]", null, "[1 1 0]"], "change_in_formation_energy_meV": [-63, 0, -39], "mean_distance_from_Rh_to_its_4_nearest_Te_Å": [2.695, 2.699, 2.701]}, "(+1/0)_above_the_valence_band_eV": [0.06, 0.079, 0.08], "(0/-1)_above_the_valence_band_eV": [1.186, 1.236, 1.184]}}, "run_times": ["r²SCAN relaxation and search for lower states of the perfect supercell, in the DFT code (256 atoms): 874 s on 32 vCPUs (Intel Xeon).", "r²SCAN relaxation, in the DFT code, 2 runs (256 atoms): 324 to 987 s each on 32 vCPUs (AMD EPYC 9755).", "HSE06 relaxation and search for lower states of the perfect supercell, in the DFT code (256 atoms): 171 s on one H100.", "HSE06 relaxation, in the DFT code, 2 runs (256 atoms): 41 to 130 s each on one H100.", "HSE06 relaxation and search for lower states, in the DFT code, 4 runs (256 atoms): 188 to 299 s each on one H100.", "HSE06 relaxations and searches for lower states under strain of the perfect supercell, in the DFT code, 6 runs (256 atoms): 313 to 651 s each on one H100.", "HSE06 relaxations and searches for lower states under strain, in the DFT code, 4 runs (256 atoms): 1,359 to 2,707 s each on one H100.", "DD-r²SCAN relaxation and search for lower states of the perfect supercell, in the DFT code (256 atoms): 246 s on one H100.", "DD-r²SCAN relaxation and search for lower states, in the DFT code, 3 runs (256 atoms): 287 to 421 s each on one H100.", "r²SCAN relaxation and search for lower states, in the DFT code, 3 runs (256 atoms): 1,342 to 2,492 s each on 32 vCPUs (AMD EPYC 9755)."]}